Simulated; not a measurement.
{"formula": "Ge3MoF9", "space_group": "Cc", "property": "refractive index and optical absorption", "method": {"name": "r²SCAN+U by independent particles, moved to HSE06's gap, without excitons, local fields, phonons or spin–orbit coupling", "program": "dft", "known_error": "We have no test on magnets, and in our tests on 54 other crystals with direct gaps over 1.2 eV, it missed the refractive index measured below the gap by 3% on average."}, "notes": ["In a magnet one shift for all transitions is crude, and those within an ion's own shell, which colour many such crystals, are missing. Local fields would lower the index and the absorption most for light polarised perpendicular to its layers. In our tests on four layered semiconductors, that index less the one within the layers was 0.2 to 0.6 too high, so a large birefringence may be half the real one, and a small one many times too small or of the wrong sign.", "The onsets share the error of HSE06's gap. In our one test on a magnet of a 4d or 5d metal HSE06's gap was about 2 eV wider than the measured one, and in 44 magnetic insulators of 3d metals it missed by 0.7 eV on average.", "Coordinates of k are in the reciprocal axes of the conventional cell.", "The remaining notes are on the crystal's structure and ground state.", "The gap in r²SCAN+U may be too narrow, but a U on Mo or W can also open a gap in a crystal that is really a metal.", "r²SCAN+U can choose the wrong magnetic order, or give one to a crystal that really has none."], "caution": "The crystal's structure or ground state is in some doubt; see the notes after the results.", "values": {"refractive_index_at_long_wavelengths": 1.65, "electronic_permittivity": 2.73, "refractive_index_at_589_nm": 1.69, "refractive_index_at_589_nm_by_polarisation": {"nearly perpendicular to the bc plane": 1.67, "along b": 1.68, "at 9° from c": 1.71}, "birefringence_at_long_wavelengths": 0.028, "birefringence_at_589_nm": 0.032, "abbe_number": 26, "onset_of_direct_absorption_at_1_per_μm_eV": 4.41, "onset_above_band_gap_eV": 0.2, "onset_of_direct_absorption_at_10_per_μm_eV": 5.13, "direct_absorption_at_589_nm_per_μm": 0, "efficiency_of_an_ideal_solar_cell_0.5_μm_thick_by_direct_absorption_percent": 0.0}, "structure": {"cell": {"a": 13.357, "b": 7.62, "c": 10.141, "beta": 119.85}, "sites": [["Ge", "4a", 0, 0.0436, 0], ["Ge", "4a", 0.0662, 0.371, 0.7869], ["Ge", "4a", 0.2811, -0.0006, 0.9059], ["Mo", "4a", 0.2753, 0.3764, 0.6292], ["F", "4a", 0.0308, 0.2708, 0.9784], ["F", "4a", 0.1274, 0.1368, 0.8225], ["F", "4a", 0.2183, 0.1035, 0.2251], ["F", "4a", 0.1307, 0.398, 0.6517], ["F", "4a", 0.1933, 0.1927, 0.4617], ["F", "4a", 0.2122, 0.4352, -0.0487], ["F", "4a", 0.3614, 0.4325, 0.2977], ["F", "4a", 0.338, 0.2012, 0.8001], ["F", "4a", 0.4185, 0.3595, 0.5988]], "relaxed_in": "r²SCAN+U (U = 2.7 eV on Mo)", "starting_structure": "a calculated one from the Alexandria database"}, "ground_state": {"method": "r²SCAN+U", "program": "dft", "energy_above_hull_meV_per_atom": 47, "magnetic_order": "ferromagnetic", "kind_of_order_is_decided_in_this_method": false}, "notes_on_the_results": {"notes": ["Every transition is moved up by 0.11 eV, which makes the least direct gap 4.23 eV, as in HSE06. The band gap in HSE06 is 4.21 eV, and without phonons nothing is absorbed between the two.", "The transition across r²SCAN+U's least direct gap, at a point near k = (0, 0.4, 0), is weak: its Kane energy 2|p|²/m is 0.02 eV, as a mean over polarisations. The first transition at that point whose mean Kane energy is 1 eV or more lies 1.22 eV higher.", "Some polarisation reaches 1 per μm at 4.33 eV, and at 4.49 eV all of them do, a spread of 0.16 eV. The first polarisation lies along b and the last at 40° from c, 90° apart.", "Up to 11 eV, the mean ε₂, smoothed by 0.1 eV, has peaks of 3.4 at 6.1 eV and 2.5 at 9.2 eV.", "The remaining notes are on the crystal's structure and ground state.", "The crystal's relaxation moved far from the starting structure.", "The magnetic order is undecided, since the lowest states are too close to rank with confidence.", "The gap depends on the order: in r²SCAN+U and on the same k-points, another state, with opposed spins and no net moment, has a gap that is 0.13 eV wider."]}, "run_times": {"this_property": ["HSE06 single point with band energies (26 atoms, 16 k-points, bands at 5 k-points, spin-polarised): 90 s on 16 vCPUs (AMD EPYC).", "PBEsol+U single point (26 atoms, 9 k-points, spin-polarised): 20 s on 4 vCPUs (AMD EPYC).", "HSE06 single point (26 atoms, 16 k-points, spin-polarised): 33 s on 16 vCPUs (AMD EPYC).", "r²SCAN+U single point with independent-particle optics (26 atoms, 100 k-points, 222 bands, k·p interpolation between the k-points, spin-polarised): 3.4 min on 16 vCPUs (AMD EPYC).", "r²SCAN+U single point with independent-particle optics (26 atoms, 100 k-points, 1 k-point for the optics, 59 empty bands, spin-polarised): 2.4 min on 16 vCPUs (AMD EPYC).", "Together these used 2.1 vCPU-hours."]}}